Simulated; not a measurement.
{"material": "amorphous SrTiO₃", "nominal_atomic_percent": {"O": 60.0, "Sr": 20.0, "Ti": 20.0}, "how_its_cells_were_made": "The learned potential PET-MAD-S 1.6 cooled 6 melts of about 100 atoms (starting temperature 3400 to 4200 K) at 75 to 93 K/ps, with its pressure corrected to DFT's, to 45% of their starting temperature, and then to 300 K in a few ps. VASP, in r²SCAN+rVV10 without spin, then relaxed each glass's atoms and volume at 0 K. Springs kept the hot anions from pairing. So fast a quench leaves more disorder than a real glass has, and the composition may really crystallise or unmix.", "cell": "Number 1 of 6. One cell's values scatter about the glass's.", "atoms_in_the_cell": {"O": 60, "Sr": 20, "Ti": 20}, "structure": {"method": "A learned potential's quench, last relaxed in r²SCAN+rVV10 by our DFT code.", "cubic_cell_side_angstrom": 11.348, "positions_angstrom": {"O": [[9.7, 2.28, 2.99], [5.68, 9.21, 2.3], [3.49, 2.27, 2.42], [8.84, 0.75, 8.87], [4.17, 10.95, 0.65], [10.86, 10.94, 0.16], [1.58, 1.09, 8.36], [9.42, 5.36, 3.39], [5.27, 4.47, 1.76], [7.17, 10.3, 6.25], [10.81, 9.76, 8.57], [7.78, 8.77, 8.39], [11.24, 5.22, 11.01], [4.21, 1.77, 7.43], [6.4, 3.12, 9.13], [7.17, 1.84, 6.61], [5.99, 1.49, 1.05], [7.17, 7.84, 4.85], [2.69, 1.98, 5.15], [7.79, 3.82, 0.93], [5.13, 0.35, 3.58], [2.9, 4.12, 0.47], [0.68, 7.3, 3.64], [1.34, 8.8, 0.63], [4.71, 7.55, 0.1], [8.65, 5.09, 9.55], [7.69, 11.04, 2.49], [1.75, 3.59, 6.99], [3.37, 4.46, 4.17], [8.39, 6.67, 7.06], [6.87, 3.06, 3.65], [7.42, 7.43, 10.66], [3.4, 10.52, 8.23], [2.69, 5.06, 9.23], [10.84, 10.22, 2.88], [0.73, 11.06, 6.28], [9.46, 0.17, 6.43], [0.46, 8.34, 6.67], [5.43, 8.18, 6.91], [9.77, 3.62, 5.65], [0.26, 5.94, 7.98], [9.69, 8.45, 0.96], [4.17, 2.06, 10.34], [9.52, 8.93, 5.67], [3.3, 10.82, 5.47], [1.52, 5.61, 5.53], [2.3, 11.07, 2.89], [3.6, 6.2, 7.08], [3.2, 8.01, 4.38], [6.24, 0.2, 8.79], [10.64, 3.38, 9.06], [1.72, 8.07, 9.16], [1.96, 1.23, 0.26], [0.67, 3.55, 3.75], [6.04, 5.05, 5.97], [6.73, 9.91, 0.11], [2.82, 6.08, 2.24], [7.24, 7.09, 1.94], [6.21, 6.12, 8.65], [9.96, 7.27, 9.43]], "Sr": [[8.64, 8.92, 3.15], [1.17, 9.57, 4.39], [1.58, 10.59, 10.07], [8.55, 2.6, 10.35], [5.46, 9.33, 9.27], [6.92, 5.64, 3.76], [5.35, 9.52, 4.75], [1.98, 6.49, 11.23], [2.94, 8.57, 6.9], [1.73, 2.95, 9.93], [7.87, 4.14, 7.3], [0.34, 1.14, 2.1], [10.98, 1.95, 7.16], [8.16, 1.06, 4.38], [10.53, 6.48, 5.52], [5.13, 4.88, 10.5], [3.36, 8.91, 1.84], [8.94, 9.92, 10.29], [5.14, 2.85, 5.4], [9.12, 6.04, 0.84]], "Ti": [[7.72, 0.37, 7.47], [8.07, 6.98, 8.99], [5.41, 6.37, 7.05], [5.29, 1.74, 8.92], [3.48, 4.24, 2.12], [1.94, 3.72, 5.04], [11.1, 9.5, 1.22], [2.23, 6.52, 3.96], [2.81, 0.51, 7.16], [7.85, 8.49, 6.39], [6.17, 10.93, 1.61], [2.03, 5.28, 7.59], [10.63, 10.14, 6.77], [10.13, 3.75, 3.88], [3.39, 0.66, 3.92], [10.51, 5.16, 9.41], [6.52, 3.04, 1.88], [3.69, 1.32, 0.69], [0.13, 7.94, 8.44], [6.32, 8.08, 0.76]]}}, "density": {"method": "The volume that VASP's r²SCAN+rVV10 gave after the learned potential's quench.", "known_error": "It was 4% from the measured density (root mean square) in 45 oxide glasses and dense films.", "g_per_cm3": 4.17}, "thermal_conductivity": {"method": "Calculated by the harmonic theory of Allen and Feldman, in r²SCAN+rVV10 without spin, by our plane-wave PAW DFT code. That relaxed the cell's atoms again at its volume, to 0.003 eV/Å, and found its force constants by perturbation theory, at 500 eV and Γ. They were interpolated to 4×4×4 wavevectors, with the long-ranged forces of the Born charges. A mode's diffusivity sums its couplings to the others by the heat flux, and we gave that sum's delta function a Gaussian's standard deviation of 0.99 meV, which is four spacings of the lower half of the modes. The modes have Bose–Einstein statistics, and the structure is frozen at every temperature. Anharmonicity, the long free paths of sound waves, any electrons' heat and a film's interfaces are left out.", "known_error": "It usually reads low, and it failed its check on films. For about 55 bulk oxide glasses at room temperature, it gave a median 0.8 of the measured value, and 0.65 to 1.1 for eight in ten. About a quarter of those were measured as diffusivities, which we multiplied by our own heat capacities. For 19 oxide and nitride films the median was 0.8 too, but that range was 0.5 to 1.6, and it predicted the changes between one laboratory's films no better than assuming none. In–Zn and In–Ga–Zn oxides read 0.45 to 0.75, and no oxide of Hf or Zr could be checked. Other temperatures are nearly unchecked, and the cold values can be much lower still, as Si₃N₄'s was at 100 K.", "cautions": ["Some of these results are doubtful; see the notes after them."], "at_300_k_w_per_m_k": 0.72, "along_x_y_and_z_at_300_k_w_per_m_k": [0.755, 0.694, 0.71], "by_temperature_w_per_m_k": {"100 K": 0.416, "150 K": 0.537, "200 K": 0.62, "250 K": 0.678, "300 K": 0.72, "400 K": 0.773, "500 K": 0.804, "600 K": 0.822}, "notes_on_the_results": {"cautions": ["In this cell, some interpolated modes away from Γ are imaginary, and are left out."]}}, "dielectric_response": {"method": "Perturbation theory in r²SCAN+rVV10 by our DFT code, on a shifted 2×2×2 mesh, with the ions' part from the harmonic modes at Γ. One soft mode can dominate that part in a cell.", "known_error": "These weren't themselves checked against measurements. In 356 oxide cells both constants were a median 2% above those of a method in VASP, whose static constant erred by about 25% against measured oxides. That one was 1.6 to 1.8 times too high for five of nine films with much La or Zr, and only 0.4 to 0.6 of the four highest measured constants, those of Nb₂O₅, SrTa₂O₆, LaLuO₃ and a bismuth borate.", "electronic_dielectric_constant": 3.76, "static_dielectric_constant": 17.0, "mean_born_charges_e": {"O": -2.22, "Sr": 2.58, "Ti": 4.07}}, "run_times": ["r²SCAN+rVV10 relaxation, perturbation theory with a field and Allen–Feldman sums in our DFT code (100 atoms): 735 s on 16 vCPUs (AMD EPYC)."]}